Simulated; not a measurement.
{"what": "The least recoil energy that knocks Cu off a surface, as in sputtering and in the ion step of plasma atomic layer etching", "surface": "bare Cu(100)", "kick": "It's given to the Cu atom, 25° from the outward normal, towards one azimuth that was drawn at random from those with no atom straight ahead.", "series": "Other records change the material, its ending, the modifier, its coverage, the kicked atoms or the angle.", "method": "Born–Oppenheimer molecular dynamics in plane-wave PAW DFT, with r²SCAN in VASP, a cutoff of 400 eV and no dipole correction. It has a shifted 2×2 mesh, Gaussian smearing of 0.2 eV, whose free energy it follows, and the PAW file Cu.", "search": "The kicked atoms are given one common velocity, and the rest start still, at 0 K. Velocity Verlet moves them on VASP's forces, with no thermostat and a time step that keeps each move under about 0.1 Å. As bonds stretch, the electrons are solved again from spin-polarised starts, and a lower state is taken. A trial near the threshold then goes back to about where that state became the lower. The energy that it still gains is added to the outward motion of the kicked atoms and their ligands. A trial ends once the leading atom has turned back, or has come clear, with whatever it carries, by 2.5 Å more than the covalent radii's sum and at least 4 Å, or by 0.8 Å less once it's over the whole slab and pulled by under 0.2 eV/Å. One that does neither in 1.6 ps or 700 steps, or that nears the slab's next image, counts as not leaving. One that is clear counts as leaving if it has energy to spare. That is its kinetic energy along the normal, less the binding that remains and the numerical drift of the total energy, of which a hot molecule, or one with atoms that weren't kicked, is charged only its rise's share. The binding comes from the slab and the fragment calculated apart, each neutral and as it stands. Kicks are tried until one that takes it off and one that doesn't lie within 6%. That assumes that a stronger kick never does less, which can fail where the atom runs into others or can take them with it. Where that seemed likely, a weaker kick was tried too.", "limits": "This is one site and one direction, and counts only the first flight. What leaves is taken to be neutral, and the electrons stay in their lowest state that was found. Their total spin is free to change, which a real flight may be too quick for, and would then cost more. There are no vibrations, which would spread the threshold, and no spin–orbit coupling, which would lower it for a heavy open-shell atom. It isn't the ion energy at which sputtering begins, since an ion passes on only part of its energy, and that has to be turned outwards.", "check_against_measurements": "Three thresholds in r²SCAN were checked against electron-beam damage. A threshold's largest part is the energy to free an atom, which was checked by 24 elements' cohesive energies, without zero-point or spin–orbit terms. In r²SCAN those are a mean of 0.36 eV (6%) off, and the differences between elements 0.51 eV (25%), of which 94% have the right sign. The three thresholds meet the marks that were set beforehand, but those differences miss theirs, of 20%, so a comparison between elemental solids is rough. Cu's own cohesive energy is 3.86 eV, 10.7% over the measured one (Kittel, 2005).", "slab": "Cu₈₀, over 101 Å². The slab was cut from the bulk crystal, with 5 atomic layers. The lowest 2 are held at the bulk's places. Its lattice is r²SCAN+rVV10's, from our DFT code. Its free atoms were relaxed in r²SCAN in VASP, to a largest force of 0.04 eV/Å. The relaxation was local, and in this one cell, so it can miss a reconstruction of the real face.", "threshold_in_r²SCAN": {"eV": 6.62, "between_eV": [6.514, 6.872], "found": "where the spare energy vanishes, by interpolation", "the_Cu_leaves_just_above_it_as": "Cu", "ratio_to_the_frozen_removal_energy": 1.46, "note": "After a kick of 6.514 eV, Cu comes clear, but too slowly along the normal to get away. It then still has 1.4 eV of sideways motion, and wasn't followed further, so it might bounce off, and a kick under this threshold remove it in the end."}, "the_kicked_atoms": {"about": "In r²SCAN, before the kick. Bonds are judged by distance, up to 1.25 times the covalent radii's sum, but none is counted between a compound's cations, and only one for an H on a non-metal. Bader's charges scatter by about 0.1 e between like atoms.", "kicked_mass_Da": 63.5, "depth_of_the_Cu_under_the_highest_atom_Å": 0.0, "bonds_to_the_rest_Å": {"Cu–Cu": [2.48, 2.48, 2.48, 2.48, 2.52, 2.52, 2.52, 2.52]}, "Bader_charges_e": {"the_kicked_Cu": -0.02, "mean_of_the_atoms_that_hold_it": {"Cu": 0.0}}}, "frozen_removal_energy": {"about": "The energy to take the kicked atoms far away with every atom frozen, theirs and the slab's, as single points on the r²SCAN structure. The slab and the free atoms are each neutral, and each the lowest that a few starting spins led to. The other methods start from r²SCAN's electronic states, and only rVV10 has long-range dispersion. Nothing relaxes, so it's more than a desorption energy.", "eV": {"r²SCAN": 4.54, "r²SCAN+rVV10": 4.8, "PBEsol": 4.76, "RPBE": 3.43}, "the_methods": "agree that it costs energy", "spread_eV": 1.37, "spread_%_of_r²SCAN's": 30.2, "moments_in_r²SCAN_μB": {"free Cu": 1, "the slab that is left": 0.0}}, "trials_in_r²SCAN": [{"kick_eV": 6.514, "outcome": "Cu comes clear, but would fall back", "after_fs": 224, "steps_calculated": 75, "highest_rise_Å": 4.64, "binding_that_remains_eV": 0.1, "spare_eV": -0.11, "gained_by_changes_of_spin_state_eV": 0.04, "drift_of_the_total_energy_%_of_the_kick": 4.0}, {"kick_eV": 6.872, "outcome": "Cu leaves", "after_fs": 188, "steps_calculated": 73, "highest_rise_Å": 4.65, "binding_that_remains_eV": 0.1, "spare_eV": 0.27, "gained_by_changes_of_spin_state_eV": 0.03, "drift_of_the_total_energy_%_of_the_kick": 3.7}, {"kick_eV": 7.349, "outcome": "Cu leaves", "after_fs": 160, "steps_calculated": 64, "highest_rise_Å": 4.55, "binding_that_remains_eV": 0.12, "spare_eV": 0.77, "gained_by_changes_of_spin_state_eV": 0.01, "drift_of_the_total_energy_%_of_the_kick": 3.3}], "the_slowest_flight_that_left": {"about": "In r²SCAN, after the kick of 6.872 eV. The rise, the kinetic energy and the pull are along the normal, for the centre of mass of the kicked atoms with any ligands that hung on them, less any that have broken away. Their moment is that within the PAW spheres, which hold only part of it.", "columns": ["fs", "rise_Å", "kinetic_energy_eV", "the_cell's_potential_energy_eV", "pull_back_eV_per_Å", "moment_μB"], "rows": [[12.98, 0.53, 5.24, 0.54, 0.0], [25.57, 1.02, 4.63, 1.28, 1.24, 0.0], [38.93, 1.5, 3.99, 1.91, 1.45, 0.0], [55.57, 2.05, 3.18, 2.59, 1.53, 0.0], [73.52, 2.57, 2.39, 3.21, 1.58, 0.0], [92.99, 3.05, 1.7, 3.73, 1.39, 0.0], [117.27, 3.55, 1.12, 4.25, 1.08, 0.0], [146.77, 4.05, 0.8, 4.63, 0.47], [177.78, 4.51, 0.65, 4.78, 0.28]], "hardest_pull_eV_per_Å": 1.59, "at_a_rise_of_Å": 2.35, "as_Cu_comes_clear": {"angle_from_the_normal_deg": 57, "kinetic_energy_of_its_sideways_motion_eV": 1.51, "kinetic_energy_of_the_slab_eV": 0.22, "largest_move_of_an_atom_of_the_slab_Å": 0.31}}, "least_energy_of_a_particle_that_could_give_the_kick": {"about": "By the kinematics of one elastic head-on collision, from the r²SCAN threshold. They hold only for one direct hit from behind the atom, as by an electron that has crossed a thin foil, and aren't thresholds for a plasma's ions.", "an_ion_eV": {"He": 29.7, "Ne": 9.04, "Ar": 6.98, "Kr": 6.74, "Xe": 7.53}, "an_electron_keV": 165.0}, "tests_of_the_method": {"The frozen removal energy in r²SCAN on a Γ-centred 3×3 mesh": {"eV": 4.42, "difference_eV": -0.13, "difference_%": -2.8}}, "structure": {"about": "In Å, with atoms counted from 0.", "cell": [[10.07, 0.0, 0.0], [0.0, 10.07, 0.0], [0.0, 0.0, 21.1]], "symbols": ["Cu", "Cu", "Cu", "Cu", "Cu", "Cu", "Cu", "Cu", "Cu", "Cu", "Cu", "Cu", "Cu", "Cu", "Cu", "Cu", "Cu", "Cu", "Cu", "Cu", "Cu", "Cu", "Cu", "Cu", "Cu", "Cu", "Cu", "Cu", "Cu", "Cu", "Cu", "Cu", "Cu", "Cu", "Cu", "Cu", "Cu", "Cu", "Cu", "Cu", "Cu", "Cu", "Cu", "Cu", "Cu", "Cu", "Cu", "Cu", "Cu", "Cu", "Cu", "Cu", "Cu", "Cu", "Cu", "Cu", "Cu", "Cu", "Cu", "Cu", "Cu", "Cu", "Cu", "Cu", "Cu", "Cu", "Cu", "Cu", "Cu", "Cu", "Cu", "Cu", "Cu", "Cu", "Cu", "Cu", "Cu", "Cu", "Cu", "Cu"], "positions": [[1.259, 1.259, 2.0], [1.259, 3.776, 2.0], [1.259, 6.294, 2.0], [1.259, 8.811, 2.0], [3.776, 1.259, 2.0], [3.776, 3.776, 2.0], [3.776, 6.294, 2.0], [3.776, 8.811, 2.0], [6.294, 1.259, 2.0], [6.294, 3.776, 2.0], [6.294, 6.294, 2.0], [6.294, 8.811, 2.0], [8.811, 1.259, 2.0], [8.811, 3.776, 2.0], [8.811, 6.294, 2.0], [8.811, 8.811, 2.0], [2.518, 2.518, 3.78], [2.518, 5.035, 3.78], [2.518, 7.552, 3.78], [2.518, 0.0, 3.78], [5.035, 2.518, 3.78], [5.035, 5.035, 3.78], [5.035, 7.552, 3.78], [5.035, 0.0, 3.78], [7.552, 2.518, 3.78], [7.552, 5.035, 3.78], [7.552, 7.552, 3.78], [7.552, 0.0, 3.78], [0.0, 2.518, 3.78], [0.0, 5.035, 3.78], [0.0, 7.552, 3.78], [0.0, 0.0, 3.78], [3.776, 3.776, 5.568], [3.777, 6.292, 5.567], [3.776, 8.81, 5.567], [3.777, 1.258, 5.567], [6.294, 3.776, 5.567], [6.294, 6.294, 5.567], [6.293, 8.811, 5.567], [6.294, 1.258, 5.567], [8.811, 3.776, 5.567], [8.812, 6.294, 5.568], [8.811, 8.812, 5.568], [8.812, 1.259, 5.567], [1.259, 3.777, 5.567], [1.259, 6.294, 5.567], [1.259, 8.811, 5.567], [1.258, 1.259, 5.567], [5.035, 5.034, 7.359], [5.035, 7.551, 7.358], [5.035, -0.001, 7.358], [5.035, 2.516, 7.357], [7.553, 5.036, 7.357], [7.553, 7.553, 7.358], [7.552, 0.001, 7.358], [7.552, 2.518, 7.357], [0.0, 5.036, 7.357], [0.0, 7.554, 7.358], [-0.001, 0.002, 7.359], [0.0, 2.52, 7.357], [2.518, 5.035, 7.358], [2.518, 7.552, 7.357], [2.517, 0.0, 7.356], [2.517, 2.518, 7.357], [6.294, 6.293, 9.086], [6.295, 8.811, 9.085], [6.291, 1.259, 9.086], [6.295, 3.775, 9.087], [8.81, 6.296, 9.086], [8.813, 8.813, 9.086], [8.809, 1.262, 9.086], [8.813, 3.778, 9.087], [1.258, 6.295, 9.086], [1.262, 8.813, 9.086], [1.257, 1.261, 9.086], [1.26, 3.778, 9.086], [3.775, 6.291, 9.086], [3.777, 8.81, 9.087], [3.774, 1.256, 9.086], [3.778, 3.773, 9.086]], "held_atoms": [0, 1, 2, 3, 4, 5, 6, 7, 8, 9, 10, 11, 12, 13, 14, 15, 16, 17, 18, 19, 20, 21, 22, 23, 24, 25, 26, 27, 28, 29, 30, 31], "kicked_atoms": [64], "direction_of_the_kick": [-0.351, 0.236, 0.906], "moves_of_over_0.2_Å_by_the_end_of_the_trial_at_6.872_eV": {"Cu 64": [-3.07, 2.23, 4.65], "Cu 65": [-0.01, -0.08, 0.2], "Cu 76": [0.07, 0.02, 0.3], "Cu 77": [-0.02, 0.01, 0.3]}}, "run_times": ["r²SCAN relaxation in VASP (80 atoms): 916 s on 32 vCPUs (AMD EPYC).", "single point in VASP (r²SCAN), 7 runs (79 to 80 atoms): 537 to 2,070 s each on 32 vCPUs (AMD EPYC).", "single points of a free atom or molecule in VASP, in several spin states (r²SCAN) (1 atoms): 79 s on 16 vCPUs (AMD EPYC).", "a leg of a r²SCAN trajectory in VASP, 11 runs (80 atoms): 1,570 to 8,235 s each on 32 vCPUs (AMD EPYC, Intel Xeon).", "single points in VASP (r²SCAN, r²SCAN+rVV10, PBEsol, RPBE), 2 runs (79 to 80 atoms): 893 to 947 s each on 32 vCPUs (AMD EPYC, Intel Xeon).", "single points of a free atom or molecule in VASP, in several spin states (r²SCAN, r²SCAN+rVV10, PBEsol, RPBE) (1 atoms): 105 s on 16 vCPUs (AMD EPYC).", "r²SCAN single point in VASP, with Bader's charges by critic2 (80 atoms): 440 s on 32 vCPUs (AMD EPYC)."]}